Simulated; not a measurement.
{"formula": "Sc2Ni3IrSi4", "space_group": "P-4m2", "property": "Bader charges", "method": {"name": "r²SCAN, with Bader's analysis of the density", "program": "our DFT code", "known_error": "In our tests on over 100 crystals, our DFT code's and VASP's mean charges of an element differed by 0.01 e in the median, and by about 0.3 e at most, in perchlorates, where our DFT code's match a calculation with all the electrons."}, "notes": ["Sites are numbered by element in the order of the structure's list, and are given only where an element's atoms differ by 0.05 e or more.", "A Bader charge is not an oxidation state: in a salt it's usually smaller, and in an alloy it also counts how the atoms share the space.", "Our own script averages the atoms' charges, and gives any maximum of the density on a bond between two like atoms of a non-metal or metalloid to those atoms.", "Electrons between the atoms, as in an electride, count as an atom's unless the density has a maximum there.", "The values leave out spin–orbit coupling."], "values": {"mean_charges_e": {"Sc": 1.64, "Ni": -0.95, "Ir": -2.09, "Si": 0.41}, "charges_of_unlike_sites_e": {"Ni1": -0.28, "Ni2": -1.28, "Si1": 0.26, "Si2": 0.28, "Si3": 0.56}, "mean_basin_volumes_Å3": {"Sc": 10.8, "Ni": 14.6, "Ir": 22.8, "Si": 13.0}}, "structure": {"cell": {"a": 3.815, "c": 9.635}, "sites": [["Sc", "2g", 0, 0.5, 0.2592], ["Ni", "1a", 0, 0, 0], ["Ni", "2g", 0, 0.5, 0.6278], ["Ir", "1b", 0.5, 0.5, 0], ["Si", "1c", 0.5, 0.5, 0.5], ["Si", "1d", 0, 0, 0.5], ["Si", "2g", 0, 0.5, 0.857]], "relaxed_in": "r²SCAN", "starting_structure": "a calculated one from the Alexandria database"}, "ground_state": {"method": "r²SCAN", "program": "our DFT code", "energy_above_hull_meV_per_atom": 0, "magnetic_order": "none"}, "run_times": {"this_property": ["Our DFT code, r²SCAN single point with Bader charges (10 atoms, 648 k-points): 65 s on 4 vCPUs (AMD EPYC)."]}}